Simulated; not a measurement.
{"formula": "CaMnOS", "space_group": "P6_3mc", "property": "effective masses", "method": {"name": "r²SCAN without spin–orbit coupling or phonons, as the bare bands' conductivity masses, averaged over each edge's carriers at 300 K", "program": "The DFT code and BoltzTraP2 26.3.1", "known_error": "We have no test on magnets or on bands as narrow as its holes', whose masses depend strongly on the functional, and whose real carriers often hop as small polarons."}, "notes": ["A carrier's mass is the harmonic mean over directions.", "The distance to the next band is the least at one k-point, among the states within 0.1 eV of the edge.", "The masses are averaged over magnetic domains.", "The moments are held in their order, which a real crystal may have lost at 300 K. Another order, even of nearly the same energy, can halve or double a heavy mass.", "The magnetic cell is 4 times as large as the crystal's primitive cell. That folds the bands, so the next band can be the same one, brought from another wavevector.", "The remaining notes are on the crystal's structure and ground state.", "r²SCAN can choose the wrong magnetic order, or give one to a crystal that really has none."], "caution": "Some of these results are doubtful; see the notes after them.", "values": {"electron_mass_mₑ": 2.4, "electron_masses_by_direction_mₑ": {"in the ab plane": 2.0, "along c": 3.9}, "electron_density_of_states_mass_mₑ": 3.8, "effective_density_of_conduction_states_at_300_K_per_cm3": 1.9e+20, "distance_to_the_next_conduction_band_of_its_spin_eV": 0.0, "hole_mass_mₑ": 7.5, "hole_masses_by_direction_mₑ": {"in the ab plane": 7.2, "along c": 8.3}, "hole_density_of_states_mass_mₑ": 11, "effective_density_of_valence_states_at_300_K_per_cm3": 8.7e+20, "distance_to_the_next_valence_band_of_its_spin_eV": 0.0}, "structure": {"cell": {"a": 3.767, "c": 11.571}, "sites": [["Ca", "2b", "1/3", "2/3", 0], ["Mn", "2a", 0, 0, 0.2322], ["O", "2a", 0, 0, 0.0656], ["S", "2b", "1/3", "2/3", 0.3215]], "relaxed_in": "r²SCAN", "starting_structure": "a calculated one from the Open Quantum Materials Database"}, "ground_state": {"method": "r²SCAN", "program": "dft", "energy_above_hull_meV_per_atom": 0, "magnetic_order": "antiferromagnetic"}, "notes_on_the_results": {"notes": ["HSE06 puts a band edge in another valley, so the masses may differ from these.", "The remaining notes are on the crystal's structure and ground state.", "A non-collinear magnetic order, of which none was calculated, is likely to be lower.", "In its magnetic order, a distortion shifts atoms by up to 0.03 Å, which is averaged out in the structure that is given.", "Without a U, the gap in r²SCAN of a compound with moments on an open d shell can be several times too narrow."]}, "run_times": {"this_property": ["r²SCAN single point with band energies, 9 runs (32 atoms, 144 k-points, spin-polarised): from 61 s (bands at 2 k-points) to 7.0 min (bands at 160 k-points) on 16 vCPUs, summing to 39 min.", "BoltzTraP2, band interpolation and Boltzmann transport (32 atoms, 30 bands, 491 irreducible k-points): 18 s on 4 vCPUs (Intel Xeon).", "Together these used 10 vCPU-hours."]}}